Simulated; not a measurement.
{"material": "amorphous SiO₂/largely crystalline HfO₂ with an oxide layer of 50% Ag and 50% Lu, at 10.9×10¹⁴ cations/cm²", "family": "thinner and thicker dipole layers between amorphous silica and largely crystalline hafnia", "design": {"dopant": "Lu", "codopant": "Ag", "share": 50, "cations": 12}, "added_cations_1e14_per_cm2": {"Ag": 5.44, "Lu": 5.44}, "method": "Learned potentials made this structure. NEP89 quenched the two films, and PET-MAD relaxed them, and then, with every mass set to 25 u, melted the middle of the stack at 5000 K, held it at 3200 K for 4.5 ps, cooled it to 1400 K in 9 ps and then to 100 K, and relaxed it. r²SCAN at 500 eV (PAW, Γ point, dipole correction) then relaxed it for up to 12 steps, towards 0.12 eV/Å. Atoms tagged 0 stayed where the potentials put them, and those tagged 2 moved as one body. The undoped stacks' and crystalline oxides' values were calculated beforehand in the DFT code, with the same PAW files. A threshold shift is the vacuum step of a blank, which is the same stack with a layer of HfO₂, less this stack's. The blank's layer has as many cations as this one. What HSE06 adds to the blank is taken from a blank with eight. No cell was tested for whether bonds still join the silica to the hafnia.", "check_against_measurements": "At this dose the method failed its check. With La, Al and Y, mean shifts from the blank were 0.37 V off, where predicting no shift gives 0.29, though the three came out in the measured order. From the stack with no layer, which wasn't the check's zero, they were 0.20 V off. The measured values were interpolated or scaled from other doses, and the other elements and quantities are unchecked at this one. No measured shift was compared for Ag. No measured shift was compared for Lu.", "limits": "There is no silicon channel, gate metal or fixed charge, and the layer was put at the interface by hand. The potentials have no explicit long-range electrostatics. PET-MAD's energies favour large dipoles more than r²SCAN's do, so it probably exaggerates differences between layers. The slab's free faces can set its gap. The melt's height is fixed by an assumed volume for each oxide, which the added thickness mostly repeats.", "note": "This is one small glass. Its step scatters from glass to glass by 0.6 to 1.2 V, depending on the layer, so only the mean of many is a prediction. A state's shares are as the DFT code divides it among the atoms, and another division would give other shares.", "zero_of_the_shifts": "The blank only adds HfO₂ to HfO₂, which should shift nothing, yet its vacuum step lies 0.41 ± 0.05 V from that of the stack with no layer, for an unknown cause. So the zero of these shifts is unsure by about that much, and those from the blank were mostly more negative than the measured ones.", "threshold_shift_of_all_cells_V": {"mean": -1.001, "standard_error": 0.092, "cells": 122, "mean_from_the_stack_with_no_layer": -0.573}, "r2SCAN": {"vacuum_step_hafnia_less_silica_eV": -2.879, "slab_gap_eV": 2.09, "highest_filled_state_shares": {"Si": 0.03, "O": 0.38, "Hf": 0.0, "Ag": 0.59, "Lu": 0.0}, "lowest_empty_state_shares": {"Si": 0.03, "O": 0.4, "Hf": 0.02, "Ag": 0.46, "Lu": 0.1}, "threshold_shift_V": 1.376, "largest_force_left_eV_per_angstrom": 0.116, "dopants": {"Ag": {"effective_coordination_number": 2.72, "oxygen_bond_angstrom": 2.256, "share_of_its_oxygens_on_Si": 0.91, "share_of_its_oxygens_on_Hf": 0.09}, "Lu": {"effective_coordination_number": 4.93, "oxygen_bond_angstrom": 2.207, "share_of_its_oxygens_on_Si": 0.38, "share_of_its_oxygens_on_Hf": 0.71}}, "Si_O_Si_bridges": 39, "oxygens_on_one_Si": 18, "O_O_bonds": 0}, "structure_from_the_learned_potentials": {"cell_angstrom": [10.5, 10.5, 30.0], "elements": "Si O O Si O O Si O O O O O O O O O O O Si Si O Si O O O O Si Si O O Si O O Si Si O Si O Si Si O O O O Si Si O O O O O O O Si Si O O O Si Si Si O O Si O O O Si O O O Si O O O O Hf O O O O Hf O O O O Hf O O O O O O Hf O Hf O O Hf O O O O Hf Hf Hf Hf Hf O Hf Hf Hf Hf O Hf Hf Hf O Hf O O O O Hf O Hf O O O O O O O O O O Hf O O Hf O Hf O O O O Ag Ag O O Lu Ag O O O O Ag O Lu Lu O Lu O Ag Ag O Lu Lu", "tags": "001001101000110110010000100110111011001001111000011011011100100101110101111211211112112222121222212212221121211121221122111221112212122211222112111111111111111111111111", "positions_angstrom": [[9.808, 4.388, 6.117], [6.827, 3.411, 7.911], [8.236, 6.005, 12.056], [0.954, 9.727, 6.564], [6.502, 7.398, 5.568], [6.064, 4.521, 10.409], [2.95, 4.47, 9.258], [2.878, 5.903, 8.473], [8.629, 7.52, 9.923], [0.759, 0.532, 5.578], [5.803, 4.938, 6.12], [9.678, 7.114, 7.572], [4.957, 5.946, 12.511], [2.809, 1.596, 12.891], [9.866, 4.404, 7.732], [3.232, 8.475, 9.303], [8.496, 1.49, 12.002], [4.779, 7.23, 7.405], [6.358, 0.833, 6.552], [7.662, 2.322, 15.914], [8.28, 4.0, 5.722], [10.03, 7.358, 6.009], [0.396, 3.266, 5.624], [7.738, 0.859, 7.451], [5.932, 1.995, 10.052], [0.888, 8.255, 5.883], [6.811, 3.658, 6.314], [9.384, 6.568, 11.069], [2.282, 9.887, 11.408], [4.859, 0.7, 7.268], [10.395, 4.166, 9.252], [4.93, 6.747, 9.97], [4.54, 7.191, 14.743], [3.263, 0.778, 7.703], [5.817, 3.332, 9.219], [3.4, 4.775, 10.81], [3.914, 7.117, 8.748], [10.159, 9.804, 7.586], [1.52, 1.968, 16.886], [6.037, 6.415, 6.763], [4.265, 3.652, 8.73], [3.553, 4.665, 14.316], [2.808, 2.715, 16.177], [1.495, 3.795, 9.186], [4.869, 5.493, 10.964], [0.844, 1.93, 6.429], [7.196, 6.24, 7.922], [6.655, 10.052, 5.571], [10.175, 5.834, 5.442], [0.615, 1.403, 11.302], [10.219, 5.495, 10.175], [2.39, 1.992, 6.992], [10.487, 7.346, 12.071], [1.66, 0.633, 12.307], [7.415, 8.677, 5.965], [6.24, 1.463, 16.135], [9.546, 3.042, 10.048], [3.295, 0.621, 9.323], [9.21, 0.554, 8.098], [8.287, 7.394, 8.34], [9.587, 1.591, 10.832], [6.299, 2.237, 5.708], [8.869, 8.301, 5.321], [3.462, 9.774, 10.292], [10.222, 1.77, 7.629], [0.336, 5.465, 13.927], [0.707, 0.013, 13.486], [3.828, 6.156, 13.704], [7.6, 8.695, 7.608], [9.134, 0.484, 9.696], [2.43, 9.941, 7.232], [0.803, 6.953, 13.449], [9.852, 8.964, 16.933], [4.514, 0.074, 19.001], [4.462, 2.794, 18.862], [6.244, 8.95, 24.668], [10.222, 10.06, 15.091], [7.851, 8.177, 19.834], [2.746, 8.952, 24.67], [9.732, 2.474, 19.775], [2.519, 7.703, 20.574], [0.745, 7.338, 16.915], [7.98, 3.168, 17.307], [4.491, 6.547, 22.665], [2.28, 6.022, 16.407], [4.18, 5.461, 18.892], [4.489, 2.549, 24.242], [9.742, 6.511, 24.626], [0.993, 9.271, 22.856], [2.743, 3.697, 24.679], [2.6, 8.211, 17.64], [6.24, 1.256, 24.612], [2.817, 0.1, 21.005], [2.743, 10.386, 23.136], [0.985, 1.301, 22.656], [6.245, 10.387, 23.139], [4.489, 1.296, 22.656], [6.097, 8.676, 17.319], [9.744, 10.391, 23.142], [9.744, 8.954, 24.674], [8.332, 9.328, 14.59], [4.494, 9.269, 22.85], [7.993, 1.3, 22.66], [4.494, 7.803, 24.246], [1.037, 1.291, 20.414], [8.093, 1.426, 20.445], [0.99, 2.549, 24.246], [2.813, 3.838, 19.285], [6.238, 3.698, 24.669], [0.997, 6.312, 20.477], [7.972, 6.346, 20.512], [9.705, 4.136, 18.081], [7.996, 7.803, 24.247], [6.159, 5.578, 20.929], [6.241, 5.137, 23.145], [2.741, 5.138, 23.152], [4.293, 6.501, 20.602], [6.509, 2.607, 20.28], [0.993, 7.805, 24.251], [9.741, 1.258, 24.617], [8.084, 5.162, 18.932], [1.103, 10.192, 19.186], [0.187, 7.428, 19.038], [9.743, 5.141, 23.153], [7.996, 6.549, 22.664], [2.916, 9.261, 19.323], [9.741, 0.128, 20.982], [6.277, 0.104, 20.976], [7.994, 4.023, 22.859], [7.997, 9.272, 22.854], [2.716, 5.19, 21.008], [2.743, 6.51, 24.622], [7.872, 0.191, 18.736], [2.739, 1.256, 24.607], [0.992, 4.024, 22.864], [6.246, 6.507, 24.617], [6.263, 9.399, 19.167], [7.165, 3.344, 14.753], [4.488, 4.02, 22.854], [7.991, 2.551, 24.246], [9.74, 3.7, 24.678], [4.616, 1.497, 20.464], [2.735, 2.576, 20.798], [0.989, 6.552, 22.668], [1.07, 0.563, 16.309], [8.788, 1.142, 15.728], [7.446, 3.46, 11.985], [7.927, 7.709, 13.337], [1.744, 2.134, 18.521], [0.33, 3.108, 16.634], [7.282, 10.03, 16.209], [5.07, 8.621, 12.936], [10.124, 5.671, 16.872], [4.828, 8.116, 19.692], [0.973, 4.772, 19.1], [9.723, 5.558, 21.08], [6.787, 0.206, 11.452], [0.562, 7.964, 14.784], [9.657, 9.326, 19.03], [1.546, 4.434, 15.318], [4.892, 9.678, 11.059], [6.182, 4.066, 18.518], [2.423, 6.821, 13.176], [8.741, 4.735, 14.132], [4.4, 1.93, 11.569], [5.322, 4.753, 16.673], [4.259, 6.766, 16.847], [4.834, 3.232, 15.379]]}, "structure_after_r2SCAN": {"cell_angstrom": [10.5, 10.5, 30.0], "elements": "Si O O Si O O Si O O O O O O O O O O O Si Si O Si O O O O Si Si O O Si O O Si Si O Si O Si Si O O O O Si Si O O O O O O O Si Si O O O Si Si Si O O Si O O O Si O O O Si O O O O Hf O O O O Hf O O O O Hf O O O O O O Hf O Hf O O Hf O O O O Hf Hf Hf Hf Hf O Hf Hf Hf Hf O Hf Hf Hf O Hf O O O O Hf O Hf O O O O O O O O O O Hf O O Hf O Hf O O O O Ag Ag O O Lu Ag O O O O Ag O Lu Lu O Lu O Ag Ag O Lu Lu", "tags": "001001101000110110010000100110111011001001111000011011011100100101110101111211211112112222121222212212221121211121221122111221112212122211222112111111111111111111111111", "positions_angstrom": [[9.808, 4.388, 6.117], [6.827, 3.411, 7.911], [8.204, 5.828, 11.866], [0.954, 9.727, 6.564], [6.502, 7.398, 5.568], [6.091, 4.476, 10.365], [2.947, 4.465, 9.241], [2.878, 5.903, 8.473], [8.573, 7.536, 9.911], [0.759, 0.532, 5.578], [5.803, 4.938, 6.12], [9.678, 7.114, 7.572], [4.982, 5.897, 12.443], [2.816, 1.573, 12.963], [9.866, 4.404, 7.732], [3.231, 8.471, 9.301], [8.622, 1.427, 12.044], [4.779, 7.23, 7.405], [6.358, 0.833, 6.552], [7.386, 2.069, 15.494], [8.28, 4.0, 5.722], [10.03, 7.358, 6.009], [0.396, 3.266, 5.624], [7.738, 0.859, 7.451], [5.919, 1.945, 10.01], [0.888, 8.255, 5.883], [6.811, 3.658, 6.314], [9.337, 6.518, 10.954], [2.348, 9.899, 11.406], [4.859, 0.7, 7.268], [10.406, 4.147, 9.231], [4.952, 6.737, 9.946], [4.264, 7.039, 14.576], [3.263, 0.778, 7.703], [5.813, 3.298, 9.191], [3.422, 4.762, 10.788], [3.914, 7.117, 8.748], [10.159, 9.804, 7.586], [1.218, 1.73, 16.506], [6.037, 6.415, 6.763], [4.265, 3.652, 8.73], [3.321, 4.513, 13.934], [2.536, 2.453, 15.848], [1.506, 3.77, 9.175], [4.909, 5.454, 10.893], [0.844, 1.93, 6.429], [7.196, 6.24, 7.922], [6.655, 10.052, 5.571], [10.175, 5.834, 5.442], [0.71, 1.471, 11.246], [10.251, 5.514, 10.083], [2.39, 1.992, 6.992], [10.384, 7.392, 11.895], [1.679, 0.629, 12.262], [7.415, 8.677, 5.965], [5.957, 1.216, 15.674], [9.557, 3.048, 10.058], [3.302, 0.629, 9.324], [9.21, 0.554, 8.098], [8.287, 7.394, 8.34], [9.645, 1.596, 10.824], [6.299, 2.237, 5.708], [8.869, 8.301, 5.321], [3.497, 9.772, 10.261], [10.222, 1.77, 7.629], [0.237, 5.369, 13.572], [0.644, -0.056, 13.311], [3.678, 6.031, 13.45], [7.6, 8.695, 7.608], [9.169, 0.488, 9.7], [2.43, 9.941, 7.232], [0.736, 6.859, 13.167], [9.552, 8.7, 16.534], [4.167, -0.264, 18.584], [4.125, 2.449, 18.475], [5.904, 8.617, 24.237], [9.987, 9.862, 14.747], [7.496, 7.847, 19.411], [2.406, 8.619, 24.239], [9.41, 2.137, 19.424], [2.205, 7.371, 20.158], [0.443, 7.069, 16.505], [7.678, 2.869, 16.912], [4.15, 6.214, 22.235], [1.95, 5.687, 16.076], [3.866, 5.096, 18.495], [4.149, 2.216, 23.811], [9.402, 6.178, 24.196], [0.652, 8.938, 22.426], [2.402, 3.364, 24.249], [2.247, 7.902, 17.25], [5.9, 0.923, 24.182], [2.5, -0.236, 20.596], [2.403, 10.054, 22.706], [0.644, 0.968, 22.226], [5.904, 10.054, 22.709], [4.148, 0.963, 22.226], [5.816, 8.415, 16.875], [9.404, 10.058, 22.712], [9.404, 8.621, 24.244], [8.114, 9.15, 14.169], [4.153, 8.936, 22.42], [7.653, 0.967, 22.23], [4.154, 7.47, 23.816], [0.67, 0.988, 19.991], [7.758, 1.093, 20.015], [0.65, 2.216, 23.816], [2.485, 3.505, 18.873], [5.897, 3.365, 24.239], [0.658, 5.989, 20.048], [7.632, 6.018, 20.078], [9.388, 3.913, 17.606], [7.655, 7.47, 23.816], [5.828, 5.261, 20.521], [5.9, 4.804, 22.715], [2.401, 4.805, 22.722], [3.96, 6.177, 20.172], [6.174, 2.26, 19.872], [0.653, 7.472, 23.821], [9.4, 0.925, 24.187], [7.735, 4.849, 18.509], [0.762, 9.884, 18.797], [-0.159, 7.122, 18.645], [9.402, 4.808, 22.722], [7.656, 6.216, 22.234], [2.57, 8.945, 18.918], [9.384, -0.223, 20.57], [5.925, -0.25, 20.56], [7.653, 3.69, 22.429], [7.656, 8.939, 22.424], [2.384, 4.865, 20.584], [2.403, 6.177, 24.192], [7.53, -0.122, 18.311], [2.398, 0.923, 24.177], [0.652, 3.691, 22.434], [5.906, 6.174, 24.187], [5.926, 9.071, 18.726], [6.944, 3.135, 14.365], [4.148, 3.687, 22.424], [7.65, 2.218, 23.816], [9.4, 3.367, 24.248], [4.267, 1.152, 20.046], [2.388, 2.251, 20.398], [0.648, 6.219, 22.238], [0.786, 0.293, 16.026], [8.518, 0.9, 15.353], [7.17, 3.174, 11.996], [7.657, 7.476, 13.078], [1.381, 1.857, 18.142], [0.052, 2.877, 16.2], [6.981, 9.771, 15.765], [4.934, 8.573, 12.877], [9.723, 5.446, 16.444], [4.488, 7.722, 19.125], [0.642, 4.475, 18.667], [9.386, 5.232, 20.658], [6.865, 0.158, 11.466], [0.45, 7.826, 14.504], [9.308, 9.005, 18.613], [1.341, 4.142, 14.845], [4.924, 9.674, 11.018], [5.859, 3.701, 18.065], [2.341, 6.753, 12.838], [8.511, 4.74, 13.923], [4.421, 1.886, 11.574], [4.97, 4.376, 16.253], [3.937, 6.434, 16.578], [4.513, 2.891, 14.849]]}, "run_times": ["melt and quench of 2 cells with the learned potential PET-MAD, 64 runs (168 atoms): 2,308 to 5,326 s each on 4 vCPUs (AMD EPYC, Intel Xeon).", "r²SCAN relaxation, 125 runs (168 atoms): 147 to 1,434 s each on 16 vCPUs (AMD EPYC, Intel Xeon).", "HSE06 single point, 4 runs (168 atoms): 546 to 1,213 s each on 16 vCPUs (AMD EPYC, Intel Xeon)."]}